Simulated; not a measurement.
{"formula": "Y3Al5O12", "space_group": "Ia-3d", "property": "the electronic and static permittivities, Born charges and optical vibrations at Γ", "method": {"name": "the dielectric response, starting from the crystal as relaxed in r²SCAN+D4", "program": "our DFT code", "run_in": "r²SCAN+D4", "as_run": ["Our DFT code calculated the response to a field by perturbation theory in r²SCAN, and the vibrations at Γ from displacements in r²SCAN+D4, for the relaxed crystal."], "by_quantity": ["birefringence: r²SCAN, of the electrons alone, at long wavelengths; in size", "electronic permittivity: r²SCAN", "refractive index: r²SCAN, of the electrons alone, at long wavelengths"], "in_general": "Perturbation theory gives the electronic permittivity and, except in most magnets, the Born charges. Where it can't take the ground state's functional, another stands in. Harmonic vibrations give the ions' part. Against measurements, r²SCAN's electronic permittivity was typically 5% off (HSE06's 2%), at worst 31% high or 66% low, and the top frequency 3%. Across 120 crystals, r²SCAN's static permittivity was typically 4% off below 20, and 21% above. Our DFT code gives the electrons' response and force constants. A repeat uses VASP. Our own scripts take slopes where runs give only forces or Berry phases, impose symmetry and sum rules, find the modes, and apply Gonze and Lee's formulas."}, "notes": ["Our DFT code calculated the response to a field by perturbation theory in r²SCAN, and the vibrations at Γ from displacements in r²SCAN+D4, for the relaxed crystal."], "structure": {"cell": {"a": 11.983}, "sites": [["Y", "24c", 0.125, 0, 0.25], ["Al", "16a", 0, 0, 0], ["Al", "24d", 0.375, 0, 0.25], ["O", "96h", 0.0307, 0.0506, 0.6489]], "relaxed_in": "r²SCAN+D4", "starting_structure": "a measured one from the Crystallography Open Database"}, "values": {"electronic_permittivity": "3.4 (in r²SCAN)", "static_permittivity": 10.9, "refractive_index": "1.844 (in r²SCAN)", "birefringence": "0 (in r²SCAN)", "lowest_optical_vibration_at_Γ_in_cm⁻¹": 122, "highest_vibration_at_Γ_without_the_longitudinal_shift_in_cm⁻¹": 874, "highest_vibration_at_Γ_with_the_longitudinal_shift_in_cm⁻¹": 874}, "notes_on_the_results": {"notes": ["Electronic permittivity ε∞, with the ions held: 3.40. Well below the gap and above the vibrations, the mean gives a refractive index of 1.844.", "Born charges in e, as means over directions: Y +3.66, Al1 +3.02 (principal values +2.84, +2.84 and +3.38), Al2 +2.69 (principal values +2.51, +2.51 and +3.03), O −2.09.", "Static permittivity, with the ions free and the cell held: 10.9. Of the 7.54 that the ions add to the mean, 1.57 comes from the vibration at 162 cm⁻¹ (kinetic energy 64% Y, 19% O and 17% Al), 1.11 from that at 457 cm⁻¹ (72% Al and 25% O) and 0.87 from that at 438 cm⁻¹ (64% O and 35% Al). The polar vibrations' mean frequency, weighted by what each adds and taken over inverse squares, is 267 cm⁻¹.", "Optical vibrations at Γ, without the longitudinal shift, run from 122 to 874 cm⁻¹, and number 237. The lowest one's kinetic energy is 82% Y and 11% O, and the highest one's 59% O and 41% Al. With the field that a long polar wave brings, the polar vibrations reach 862 cm⁻¹ at most, so the highest frequency is still the 874 of one that isn't polar."]}, "run_times": {"this_calculation": ["Our DFT code, r²SCAN+D4 finite-difference Γ-point phonons with their ground state (80 atoms, 3×3×3 k-mesh): 12 min on 16 vCPUs (Intel Xeon).", "Our DFT code, r²SCAN DFPT permittivity and Born charges with their ground state (80 atoms, 3×3×3 k-mesh, further k-points of its own for the field's response): 84 s on 16 vCPUs (Intel Xeon).", "Together these used 3.6 vCPU-hours."]}}